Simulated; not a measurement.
{"formula": "DyNiBi", "space_group": "F-43m", "property": "phonon spectrum", "method": {"name": "harmonic phonons by finite displacements in r²SCAN", "program": "Our DFT code for the forces and phonopy 4.13 for the interpolation, with our own scripts for the force constants and sums", "known_error": "In our tests of r²SCAN on insulators without moments, the highest optical frequency at Γ, without any longitudinal shift, was typically 1.3% from the measured one (91 crystals) and the entropy at 298 K 1.2% (62), with nine in ten within about 6 and 4%, but one soft polar mode was 30% too low."}, "notes": ["The force constants are from frozen waves at 8 distinct wavevectors, on a superlattice that is at least 18 Å across.", "The LO–TO splitting is from Born charges and ε∞ found by perturbation theory in our DFT code with r²SCAN.", "The optical frequencies at Γ are without the shift of the longitudinal modes.", "The sums over the modes are given whether or not the crystal survives to each temperature, and leave out anharmonicity and thermal expansion.", "The sums also lack the part of the 4f electrons that are held in the core.", "An instability between the calculated wavevectors could be missed, as could a weak one to a uniform strain.", "The Debye temperature is that of a Debye spectrum with the same mean frequency, and can lie far from the usual one, which rests on the sound waves.", "The dispersion's lines are in the reciprocal axes of the conventional cell, and run from Γ up to the wave that doubles the primitive cell. A point with * is interpolated, which is least sure for the lowest branches, and can make a real mode imaginary. At ζ = 0 the longitudinal modes have their shift for that direction.", "The vibrations are calculated without spin–orbit coupling, which can shift them with such heavy atoms.", "Our tests of these vibrations against measurement had no crystal with a partly filled 4f shell in the core.", "The remaining notes are on the crystal's structure and ground state.", "Dy is calculated as trivalent, with its 4f electrons held in the core, so their moment and levels are left out. Its PAW file is pslibrary's, regenerated with an added f projector that was set by agreement with VASP.", "Without spin–orbit coupling, the gap in r²SCAN of a compound of Pb, Bi or Po can be far wider than the real one, as it is in PbTe and Bi₂Te₃.", "The ground state's values with spin–orbit coupling are our DFT code's without it, plus the changes that VASP finds in r²SCAN, since our DFT code can't add it with our PAW files that hold 4f electrons in the core."], "caution": "The crystal's structure or ground state is in some doubt; see the notes after the results.", "structure": {"cell": {"a": 6.428}, "sites": [["Dy", "4a", 0, 0, 0], ["Ni", "4c", 0.25, 0.25, 0.25], ["Bi", "4b", 0.5, 0.5, 0.5]], "relaxed_in": "r²SCAN", "starting_structure": "a calculated one from the Materials Project"}, "values": {"has_imaginary_modes": false, "highest_frequency_cm-1": 179, "optical_frequencies_at_gamma_cm-1": [135, 135, 135, 166, 166, 166], "highest_longitudinal_frequency_at_gamma_cm-1": 177, "frequencies_at_zone_boundary_cm-1": {"X": [67, 72, 72, 124, 124, 150, 159, 159, 168], "L": [86, 86, 108, 108, 109, 136, 163, 163, 166]}, "dispersion_cm-1": {"(ζ, 0, 0)": {"ζ = 0": [0, 0, 0, 135, 135, 135, 166, 166, 177], "ζ = 1/4*": [26, 26, 53, 128, 134, 134, 166, 166, 178], "ζ = 1/2": [49, 49, 99, 108, 132, 132, 163, 163, 178], "ζ = 3/4*": [65, 65, 81, 128, 128, 134, 160, 160, 174], "ζ = 1": [67, 72, 72, 124, 124, 150, 159, 159, 168]}, "(ζ, ζ, 0)": {"ζ = 0": [0, 0, 0, 135, 135, 135, 166, 166, 177], "ζ = 1/4*": [36, 46, 68, 127, 127, 135, 164, 165, 179], "ζ = 1/2": [62, 87, 104, 107, 122, 135, 159, 161, 173], "ζ = 3/4*": [67, 84, 85, 115, 130, 146, 155, 160, 168], "ζ = 1": [67, 72, 72, 124, 124, 150, 159, 159, 168]}, "(ζ, ζ, ζ)": {"ζ = 0": [0, 0, 0, 135, 135, 135, 166, 166, 177], "ζ = 1/8*": [27, 27, 42, 133, 133, 133, 165, 165, 178], "ζ = 1/4": [52, 52, 79, 126, 126, 129, 164, 164, 178], "ζ = 3/8*": [74, 74, 103, 116, 116, 129, 163, 163, 173], "ζ = 1/2": [86, 86, 108, 108, 109, 136, 163, 163, 166]}}, "density_of_states": {"bin_width_cm-1": 10, "percent_of_modes": [0, 0, 0, 1, 1, 2, 7, 8, 7, 6, 4, 7, 12, 10, 3, 8, 19, 7]}, "mean_frequency_cm-1": 122, "mean_frequency_by_element_cm-1": {"Dy": 112, "Ni": 153, "Bi": 101}, "debye_temperature_of_the_mean_frequency_K": 234, "widest_gap_cm-1": 0, "zero_point_energy_meV_per_atom": 22.7, "vibrational_free_energy_meV_per_atom": {"50 K": 22, "100 K": 17, "200 K": -8, "298 K": -44, "600 K": -199, "1000 K": -464}, "vibrational_entropy_J_per_K_mol_atoms": {"50 K": 5.1, "100 K": 15.5, "200 K": 30.5, "298 K": 40.0, "600 K": 57.1, "1000 K": 69.8}, "isochoric_heat_capacity_J_per_K_mol_atoms": {"50 K": 10.4, "100 K": 19.2, "200 K": 23.3, "298 K": 24.2, "600 K": 24.7, "1000 K": 24.9}, "isochoric_specific_heat_at_298_K_J_per_g_K": 0.169, "mean_on_site_force_constant_N_per_m": {"Dy": 132, "Ni": 84, "Bi": 138}, "rms_displacement_along_one_axis_at_298_K_Å": {"Dy": 0.074, "Ni": 0.085, "Bi": 0.072}, "rms_displacement_along_one_axis_at_0_K_Å": {"Dy": 0.032, "Ni": 0.045, "Bi": 0.03}}, "ground_state": {"method": "r²SCAN", "program": "our DFT code", "energy_above_hull_meV_per_atom": 0, "magnetic_order_without_4f_moments": "none"}, "notes_on_the_results": {"notes": ["The zone's boundary is listed only where a wave doubles the cell. The softest mode there has 54% of its kinetic energy on Bi and 46% on Dy, and moves the atoms mostly along the wavevector.", "The spectrum has no gap wider than 6 cm⁻¹.", "The remaining notes are on the crystal's structure and ground state.", "The ground state's band edges weren't searched for again with spin–orbit coupling, so its gap with that may be too wide."]}, "run_times": {"this_property": ["Our DFT code, r²SCAN single point, 3 runs (3 atoms, 1,024 k-points): 11 to 43 s each on 4 vCPUs (AMD EPYC), summing to 91 s.", "Our DFT code, r²SCAN single point, 21 runs: from 21 s (6 atoms, 512 k-points) to 45 s (12 atoms, 256 k-points) on 16 vCPUs (AMD EPYC), summing to 12 min.", "Our DFT code, r²SCAN DFPT permittivity and Born charges with their ground state (3 atoms, 7×7×7 k-mesh, 10×10×10 non-uniform k-mesh for the field's response in a reduced basis): 85 s on 4 vCPUs (AMD EPYC).", "phonopy, phonon spectrum and thermal properties from given force constants (3 atoms): 1 s on 4 vCPUs (Intel Xeon).", "phonopy, phonon density of states from given force constants (3 atoms): 1 s on 4 vCPUs (Intel Xeon).", "phonopy, phonon dispersion from given force constants (3 atoms): 1 s on 4 vCPUs (Intel Xeon).", "Together these used 3.4 vCPU-hours."]}}